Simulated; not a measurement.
{"formula": "Sc2Rh3In", "space_group": "P4/mmm", "property": "relaxed structure and formation energy", "method": {"name": "r²SCAN", "program": "dft", "known_error": "On alloys and other crystals with few anions or none in our tests, it missed measured formation enthalpies by 0.05 eV per atom and volumes by 1.5% on average. Its competing phases and elements may have used any of our builds. Put on one zero, their energies agreed within 0.13 meV per atom in nine of ten, but about one magnetic run in fifty ended in another state."}, "notes": ["A learned potential took the relaxation's first steps, and DFT finished it. No distortion of lower symmetry was looked for, except any that an order of spins or orbitals brings, so the crystal may be unstable against one.", "The hull is built from a list of measured and predicted phases of these elements, in the same method. Most of those were relaxed by a learned potential and then loosely by DFT, which in a few left the potential's cell as it was.", "In our tests the cohesive energies of 22 transition metals missed by 0.4 eV per atom on average, and a compound carries its elements' errors in proportion.", "The states at the Fermi level are averaged over about 0.1 eV.", "A label such as Rh1 counts that element's sites, in the structure's order.", "The formation energy is relative to hcp Sc (ferromagnetic in r²SCAN, unlike the real metal; the moments lower that metal by about 40 meV per Sc atom), fcc Rh and tetragonal In."], "caution": "Some of these results are doubtful; see the notes after them.", "structure": {"cell": {"a": 3.224, "c": 9.511}, "sites": [["Sc", "2g", 0, 0, 0.1681], ["Rh", "1c", 0.5, 0.5, 0], ["Rh", "2h", 0.5, 0.5, 0.3308], ["In", "1b", 0, 0, 0.5]], "relaxed_in": "r²SCAN", "before_relaxation": {"source": "a calculated one from the Alexandria database", "space_group": "P4/mmm", "cell": {"a": 3.245, "c": 9.586}, "sites": [["Sc", "2g", 0, 0, 0.1677], ["Rh", "1c", 0.5, 0.5, 0], ["Rh", "2h", 0.5, 0.5, 0.33], ["In", "1b", 0, 0, 0.5]]}}, "values": {"formation_energy_eV_per_atom": -0.921, "energy_above_hull_meV_per_atom": 59, "cohesive_energy_eV_per_atom": 5.38, "band_gap_eV": 0.0, "states_at_fermi_level_per_eV_per_atom": 0.3, "unenhanced_sommerfeld_coefficient_mJ_per_K2_per_mol_of_atoms": 0.71, "density_g_per_cm3": 8.63, "volume_Å3_per_atom": 16.47, "magnetic_order": "none", "dimensions_of_bonding": 3, "is_polar": false, "nearest_neighbours_Å": {"Sc–Rh": 2.76, "Rh–In": 2.79}, "neighbours": {"Sc": "8 Rh (4 at 2.76 and 4 at 2.78 Å), 1 In at 3.16 Å and 5 Sc (1 at 3.20 and 4 at 3.22 Å)", "Rh1": "8 Sc at 2.78 Å and 6 Rh (2 at 3.15 and 4 at 3.22 Å)", "Rh2": "4 Sc at 2.76 Å, 4 In at 2.79 Å and 6 Rh (1 at 3.15 and 5 at 3.22 Å)", "In": "8 Rh at 2.79 Å, 2 Sc at 3.16 Å and 4 In at 3.22 Å"}, "lowest_mixture_of_other_formulas": [{"formula": "Sc3Rh4In", "space_group": "Im-3m", "share_of_atoms": 0.667, "formation_energy_eV_per_atom": -1.007, "structure_is_from": "our own calculations"}, {"formula": "ScRh2In", "space_group": "Fm-3m", "share_of_atoms": 0.333, "formation_energy_eV_per_atom": -0.926, "structure_is_from": "the Materials Project"}], "energy_above_that_mixture_meV_per_atom": 59}, "notes_on_the_results": {"notes": ["Another structure of this formula, one from Alexandria in space group P-3m1, lies 51 meV per atom below the crystal. That structure has a formation energy of −0.972 eV per atom and 16.4 Å³ per atom, and is listed with 12 atoms in its primitive cell. On its own mesh of k-points, that structure's gap is zero in r²SCAN.", "No lower state came from starting with parallel spins."]}, "run_times": {"relaxation_and_ground_state": ["The learned potential PET-MAD, first guess at the structure, which DFT may not use (6 atoms): 13 s on 4 vCPUs (AMD EPYC).", "r²SCAN single point, 5 runs (6 atoms): from 8 s (324 k-points, light settings) to 14 s (324 k-points, spin-polarised, light settings) on 4 vCPUs (Intel Xeon), summing to 53 s.", "r²SCAN relaxation (6 atoms, 384 k-points, 5 steps): 22 s on 4 vCPUs (Intel Xeon).", "r²SCAN relaxation (6 atoms, 864 k-points, 4 steps): 9 s on 16 vCPUs (Intel Xeon).", "r²SCAN single point with band energies, 2 runs (6 atoms, 432 k-points): 9 s (bands at 10 k-points) and 30 s (bands at 211 k-points) on 4 vCPUs (Intel Xeon).", "r²SCAN single point with band energies (6 atoms, 432 k-points, bands at 654 k-points): 17 s on 16 vCPUs (Intel Xeon).", "Together these used 15 vCPU-minutes."]}}